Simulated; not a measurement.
{"formula": "YNi4Sb2", "space_group": "P4_2/mnm", "property": "Bader charges", "method": {"name": "r²SCAN, with Bader's analysis of the density", "program": "our DFT code", "known_error": "In our tests on over 100 crystals, our DFT code's and VASP's mean charges of an element differed by 0.01 e in the median, and by about 0.3 e at most, in perchlorates, where our DFT code's match a calculation with all the electrons."}, "notes": ["A Bader charge is not an oxidation state: in a salt it's usually smaller, and in an alloy it also counts how the atoms share the space.", "Our own script averages the atoms' charges, and gives any maximum of the density on a bond between two like atoms of a non-metal or metalloid to those atoms.", "Electrons between the atoms, as in an electride, count as an atom's unless the density has a maximum there.", "The values leave out spin–orbit coupling."], "values": {"mean_charges_e": {"Y": 1.65, "Ni": -0.17, "Sb": -0.48}, "mean_basin_volumes_Å3": {"Y": 15.1, "Ni": 13.1, "Sb": 22.5}}, "structure": {"cell": {"a": 7.494, "c": 4.01}, "sites": [["Y", "2a", 0, 0, 0], ["Ni", "8i", 0.1375, 0.592, 0], ["Sb", "4f", 0.2824, 0.2824, 0]], "relaxed_in": "r²SCAN", "starting_structure": "a calculated one from the Alexandria database"}, "ground_state": {"method": "r²SCAN", "program": "our DFT code", "energy_above_hull_meV_per_atom": 87, "magnetic_order": "none"}, "run_times": {"this_property": ["Our DFT code, r²SCAN single point with Bader charges (14 atoms, 384 k-points): 74 s on 4 vCPUs (Intel Xeon)."]}}